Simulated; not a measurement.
{"formula": "LuFeO3", "space_group": "Pnma", "property": "the paramagnet's gap, local moment and mass enhancement, from its frontier d bands alone", "method": {"name": "DMFT on the frontier bands, starting from the crystal as relaxed in r²SCAN+U (U = 2.5 eV on Fe)", "program": "w2dynamics 1.1.5; Quantum ESPRESSO 7.5; our DFT code; TRIQS 4.0.2", "settings": {"bands": "r2scan", "kelvin": 600}, "run_in": "r²SCAN+DMFT on the frontier bands at 600 K", "by_quantity": ["band gap: r²SCAN+DMFT on the frontier bands at 600 K, paramagnetic"], "in_general": "Dynamical mean-field theory, by quantum Monte Carlo without magnetic order, on only the r²SCAN d bands at the Fermi level, which must stand apart. U and J come from the constrained RPA, raised by 15% (PBEsol's by 30%) where only some d orbitals count. Only density–density terms are kept. Correlations between atoms, spin–orbit coupling and other bands, which may narrow a gap, are left out. Quantum ESPRESSO gives the bands, our DFT code U and J, w2dynamics the impurity's solution, and TRIQS the lattice sums. Our own scripts choose the bands, run the loop, fit the self-energy, and derive gaps, masses and γ.", "caveats": ["The gap is found from a self-energy that is continued from imaginary frequencies, so gaps that differ by under about 0.4 eV may differ only by noise.", "Whether and by how much the calculated U and J are raised was chosen here to suit measured gaps and heat capacities, perhaps including this crystal's."]}, "values": {"paramagnet's_state_by_DMFT_on_the_frontier_bands_(insulator_semimetal_bad_metal_damped_metal_or_Fermi_liquid)": "insulator", "paramagnet's_gap_by_DMFT_on_the_frontier_bands_in_eV": 1.2, "gap_clear_of_the_other_bands_in_DMFT_on_the_frontier_bands": true, "mass_enhancement_by_DMFT_on_the_frontier_bands": null, "electronic_heat_capacity_coefficient_γ_by_DMFT_on_the_frontier_bands_per_formula_unit_in_mJ/(mol_K²)": null, "paramagnet's_lasting_local_moment_along_one_axis_by_DMFT_on_the_frontier_bands_in_μB": 1.0, "instantaneous_local_moment_along_one_axis_by_DMFT_on_the_frontier_bands_in_μB": 1.04}, "structure": {"cell": {"a": 5.553, "b": 7.588, "c": 5.204}, "sites": [["Lu", "4c", 0.0717, 0.25, 0.478], ["Fe", "4a", 0, 0, 0], ["O", "4c", 0.4519, 0.25, 0.6244], ["O", "8d", 0.1933, 0.5633, 0.6896]], "relaxed_in": "r²SCAN+U (U = 2.5 eV on Fe)", "starting_structure": "a measured one from the Crystallography Open Database"}, "notes_on_the_results": {"notes": ["DMFT of the paramagnet at 600 K, by w2dynamics and TRIQS on Fe's d bands alone, which in Quantum ESPRESSO's r²SCAN (with PBEsol's pseudopotentials) without spin are 4.42 eV wide and hold 5 electrons in five orbitals on each Fe. The constrained RPA, by our DFT code, gives U = 3.8 and J = 0.47 eV. They aren't raised where all five orbitals count, so a like crystal in which fewer count is treated as more strongly correlated. Without spin, r²SCAN split the d orbitals of the high-spin salts Li₆MnCl₈, MnPS₃ and CoCl₂ about twice as far as PBEsol did. With five electrons that lowers the cost of moving one, and can give a false low spin.", "The paramagnet is an insulator, with a gap of 1.2 eV, where the bands have none. That counts these bands alone. In r²SCAN the nearest others lie 1.7 eV below the Fermi level and 4.9 eV above it, which is outside the gap if it opens evenly about that level.", "The number of electrons on each Fe fluctuates by ±0.28. Electrons in each orbital: t₂g 1.76; t₂g 1.58; t₂g 1.64; eg 0.02; eg 0.02. The bands have 1.58, 1.54, 1.73, 0.08 and 0.07.", "Its moment is 1.04 μB at any instant, as a root mean square along one axis, and 1.00 μB of that lasts rather than being screened. The ground state has 3.9 μB, so its atoms were probably relaxed for another spin state than this one. The states peak at roughly −0.8, +1.0 and +2.3 eV from the middle of the gap. The gap is found from a self-energy that is continued from imaginary frequencies, so gaps that differ by under about 0.4 eV may differ only by noise."], "on_the_method": {"caveats": ["The paramagnet is an insulator, with a gap of 1.2 eV, where the bands have none. That counts these bands alone."]}}, "run_times": {"this_calculation": ["Quantum ESPRESSO, r²SCAN ground state and orbital-projected bands (20 atoms): 14 min on 16 vCPUs (AMD EPYC)."]}}